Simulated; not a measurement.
{"formula": "CaAlSi", "space_group": "P6_3/mmc", "property": "optical response and colour of a metal", "method": {"name": "r²SCAN", "program": "dft", "known_error": "In our tests on 21 metals, its reflectance near 633 nm missed the measured one by 4 percentage points in the median, but by 19 to 28 in copper, TiN and AuAl₂, and in an earlier test by 38 in VN."}, "notes": ["The spectrum is that of independent particles, without local fields or spin–orbit coupling. The free electrons' damping isn't calculated, but taken as 0.1 eV. The transitions between bands are smeared by 0.1 eV, and their lifetimes, which would smooth peaks and dips, are left out.", "A reflectance is a flat surface's at normal incidence, and the colour is that of its mirror reflection in daylight. They and ε are means over polarisations. The film is free-standing and has that mean ε, and the sunlight is AM1.5G. The sphere is far smaller than the wavelength, and a value for a range is a mean over photon energy. The dip is the lowest clear local minimum from 390 to 750 nm, and its place is only rough.", "The lowest plasmon is taken as the first energy at which ε₁ rises through zero with an ε₂ under 2, or under 5 if that zero is sharp. The strongest peak of energy loss can lie far higher. Over 8 eV ε₁ often grazes zero, so the plasmon can be many eV wide, and another zero could have counted. Its energy hasn't been tested against measurement.", "The remaining notes are on the crystal's structure and ground state.", "A crystal with this formula and space group has been made, but this one began from another, predicted structure, and needn't have the same arrangement of atoms."], "values": {"unscreened_plasma_energy_of_free_electrons_eV": 3.07, "least_unscreened_plasma_energy_over_polarisations_eV": 2.43, "polarisation_of_plasmon_and_onset": "across c", "lowest_plasmon_eV": 13.87, "interband_onset_eV": null, "reflectance_percent": {"450 nm": 44, "550 nm": 41, "633 nm": 44, "650 nm": 44}, "permittivity_at_633_nm": {"ε1": 7.3, "ε2": 12}, "dip_in_reflectance": {"wavelength_nm": 420, "reflectance_percent": 39}, "interband_ε2": {"0.5 eV": 1.7, "0.75 eV": 25, "1 eV": 22, "1.25 eV": 13, "1.5 eV": 12, "2 eV": 12, "3 eV": 13, "5 eV": 6.6}, "colour_CIELAB": {"L*": 71, "a*": 1, "b*": -1, "C*": 1}, "sunlight_absorbed_by_an_opaque_piece_percent": 54, "daylight_through_a_10_nm_film_percent": 34, "width_of_hyperbolic_range_eV": 0.15, "absorption_of_a_small_sphere_in_water_um2_per_um3": {"400 to 700 nm": 14, "700 to 1350 nm": 6.0}, "mean_interband_ε2_from_800_to_2500_nm": 16}, "structure": {"cell": {"a": 4.196, "c": 17.382}, "sites": [["Ca", "2a", 0, 0, 0], ["Ca", "2b", 0, 0, 0.25], ["Al", "4f", "1/3", "2/3", 0.1403], ["Si", "4f", "1/3", "2/3", 0.6161]], "relaxed_in": "r²SCAN", "starting_structure": "a calculated one from the Alexandria database"}, "ground_state": {"method": "r²SCAN", "program": "dft", "energy_above_hull_meV_per_atom": 0, "magnetic_order": "none"}, "notes_on_the_results": {"notes": ["The free electrons' plasma energy is 3.07 eV (3.3 across c and 2.4 along c). The plasmon is given for light polarised across c, where the crystal conducts best. That polarisation's ε₁ first rises through zero at 0.63 eV, but with an ε₂ of 10 that is too damped to count as a plasmon. The lowest zero that is sharp, or has little loss, is the plasmon at 13.87 eV.", "Up to 8 eV, the mean ε₂ of the transitions between bands has local peaks of 31 at 0.9 eV, 18 at 2.6 eV and 21 at 3.4 eV. For light polarised across c, the ε₂ of the transitions between bands is already over 1 at 0.3 eV, the lowest energy that is looked at, so no onset is given. A clear window, in which it stays under 1 just above the plasmon, is looked for only where the plasmon lies under 5 eV.", "At 633 nm, by axis, ε is 12 + 13i across c and −2.2 + 11i along c. Depending on the polarisation, it reflects 42% across c and 49% along c, a contrast of 7 points.", "Between 0.5 and 5 eV, a small sphere of it in water absorbs with its most prominent peak at 2.84 eV, where its cross-section for each volume is 18 μm² per μm³ and ε is 2.1 + 6.0i for the polarisation that absorbs most. By 5 eV that cross-section has risen further, to 68. The sphere's plasmon needs ε₁ near −3.5 and a small ε₂.", "From 0.42 eV to 0.57 eV the crystal is hyperbolic: ε₁ is negative for one polarisation and positive for another, and in both larger in size than ε₂. The loss matters least at 0.46 eV, where ε is −30 + 12i across c and 18 + 6.8i along c. Its lower end is set by the positive ε₁, and just beyond it ε is 7.6 + 8.3i along c. Its upper end is set by the negative ε₁, and just beyond it ε is −7.0 + 8.3i across c."]}, "run_times": {"this_property": ["r²SCAN single point with independent-particle optics (12 atoms, 363 k-points, 131 bands, k·p interpolation between the k-points): 1.7 min on 4 vCPUs (Intel Xeon)."]}}